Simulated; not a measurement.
{"material": "amorphous Al₆₇B₃₃ oxynitride with 24% N", "nominal_atomic_percent": {"Al": 28.64, "B": 14.11, "N": 13.74, "O": 43.51}, "how_its_cells_were_made": "The learned potential PET-MAD-S 1.6 cooled 6 melts of about 101 atoms (starting temperature 3200 to 4000 K) at 88 to 110 K/ps, with its pressure corrected to DFT's, to 45% of their starting temperature, and then to 300 K in a few ps. VASP, in r²SCAN+rVV10 without spin, then relaxed each glass's atoms and volume at 0 K. Springs kept the hot anions from pairing. So fast a quench leaves more disorder than a real glass has, and the composition may really crystallise or unmix.", "cell": "Number 5 of 6. One cell's values scatter about the glass's.", "atoms_in_the_cell": {"Al": 29, "B": 15, "N": 14, "O": 45}, "structure": {"method": "A learned potential's quench, last relaxed in r²SCAN+rVV10 by our DFT code.", "cubic_cell_side_angstrom": 10.334, "positions_angstrom": {"Al": [[6.79, 3.92, 3.3], [3.8, 0.1, 5.23], [8.01, 10.06, 2.75], [9.08, 8.69, 5.38], [9.8, 4.31, 7.98], [2.5, 2.11, 3.8], [0.49, 3.81, 5.44], [7.52, 2.31, 1.43], [4.49, 7.64, 5.91], [2.28, 5.24, 0.27], [5.13, 1.18, 0.04], [9.56, 4.98, 1.55], [0.14, 1.09, 1.47], [1.51, 9.76, 3.07], [4.4, 3.71, 1.75], [0.17, 6.48, 3.8], [1.31, 6.51, 6.54], [5.63, 2.53, 6.05], [4.44, 8.84, 8.72], [9.96, 8.12, 1.83], [5.01, 6.53, 3.13], [6.05, 8.62, 0.72], [7.1, 9.26, 7.5], [10.03, 6.75, 9.33], [7.68, 1.97, 8.57], [5.24, 5.94, 10.02], [2.6, 3.35, 6.82], [1.28, 0.64, 6.22], [4.75, 9.51, 2.88]], "B": [[3.15, 2.93, 9.58], [6.77, 5.98, 5.33], [7.97, 3.97, 5.34], [5.46, 1.41, 3.2], [8.22, 6.67, 7.14], [3.65, 0.92, 8.04], [9.5, 0.38, 7.28], [7.91, 5.16, 9.9], [1.61, 4.42, 2.85], [2.54, 7.72, 2.83], [8.25, 8.72, 10.29], [6.45, 0.03, 5.0], [0.06, 1.74, 8.96], [1.84, 7.63, 8.94], [6.19, 4.07, 8.38]], "N": [[9.46, 8.1, 10.32], [1.14, 7.78, 2.98], [0.71, 4.72, 3.89], [1.62, 2.36, 5.47], [5.9, 2.49, 2.35], [4.63, 0.32, 8.83], [6.42, 0.27, 3.57], [8.15, 0.45, 7.74], [1.13, 4.65, 7.0], [4.12, 1.15, 3.66], [6.97, 3.1, 4.97], [9.36, 5.15, 10.07], [0.38, 0.93, 7.85], [4.02, 2.6, 0.29]], "O": [[3.3, 6.65, 3.13], [1.34, 1.33, 2.73], [2.82, 3.69, 2.89], [3.07, 9.0, 2.46], [0.32, 9.74, 1.69], [7.72, 9.14, 1.25], [9.13, 5.98, 7.82], [6.92, 1.8, 10.18], [7.17, 8.83, 9.4], [2.27, 3.97, 9.47], [4.98, 7.67, 9.99], [9.11, 3.89, 6.08], [5.61, 6.54, 4.89], [3.97, 5.31, 0.76], [7.1, 6.03, 6.65], [10.24, 7.12, 5.43], [5.2, 10.13, 1.16], [9.01, 8.91, 3.6], [2.77, 8.52, 8.81], [5.64, 7.95, 2.35], [0.83, 7.44, 8.01], [3.09, 2.22, 8.29], [3.1, 0.38, 6.87], [6.95, 5.87, 0.2], [8.37, 8.0, 7.01], [5.4, 8.38, 7.29], [1.13, 4.77, 1.56], [8.75, 1.21, 2.03], [7.68, 5.29, 4.53], [7.28, 9.45, 5.56], [9.36, 2.72, 8.66], [0.42, 1.72, 10.25], [8.22, 3.85, 2.06], [5.18, 4.9, 8.59], [2.01, 10.11, 4.77], [5.56, 0.73, 5.86], [6.26, 2.84, 7.72], [1.58, 6.73, 10.01], [5.48, 4.93, 2.72], [4.15, 3.38, 6.05], [4.5, 8.91, 4.69], [7.46, 4.26, 8.92], [2.96, 6.95, 6.24], [9.94, 10.07, 6.05], [9.34, 6.48, 2.43]]}}, "density": {"method": "The volume that VASP's r²SCAN+rVV10 gave after the learned potential's quench.", "known_error": "It was 4% from the measured density (root mean square) in 45 oxide glasses and dense films.", "g_per_cm3": 2.8}, "thermal_conductivity": {"method": "Calculated by the harmonic theory of Allen and Feldman, in r²SCAN+rVV10 without spin, by our plane-wave PAW DFT code. That relaxed the cell's atoms again at its volume, to 0.003 eV/Å, and found its force constants by perturbation theory, at 500 eV and Γ. They were interpolated to 4×4×4 wavevectors, with the long-ranged forces of the Born charges. A mode's diffusivity sums its couplings to the others by the heat flux, and we gave that sum's delta function a Gaussian's standard deviation of 1.7 meV, which is four spacings of the lower half of the modes. The modes have Bose–Einstein statistics, and the structure is frozen at every temperature. Anharmonicity, the long free paths of sound waves, any electrons' heat and a film's interfaces are left out.", "known_error": "It usually reads low, and it failed its check on films. For about 55 bulk oxide glasses at room temperature, it gave a median 0.8 of the measured value, and 0.65 to 1.1 for eight in ten. About a quarter of those were measured as diffusivities, which we multiplied by our own heat capacities. For 19 oxide and nitride films the median was 0.8 too, but that range was 0.5 to 1.6, and it predicted the changes between one laboratory's films no better than assuming none. In–Zn and In–Ga–Zn oxides read 0.45 to 0.75, and no oxide of Hf or Zr could be checked. Other temperatures are nearly unchecked, and the cold values can be much lower still, as Si₃N₄'s was at 100 K.", "at_300_k_w_per_m_k": 1.21, "along_x_y_and_z_at_300_k_w_per_m_k": [1.26, 1.14, 1.24], "by_temperature_w_per_m_k": {"100 K": 0.497, "150 K": 0.764, "200 K": 0.964, "250 K": 1.11, "300 K": 1.21, "400 K": 1.35, "500 K": 1.43, "600 K": 1.48}}, "dielectric_response": {"method": "Perturbation theory in r²SCAN+rVV10 by our DFT code, on a shifted 2×2×2 mesh, with the ions' part from the harmonic modes at Γ. One soft mode can dominate that part in a cell.", "known_error": "These weren't themselves checked against measurements. In 356 oxide cells both constants were a median 2% above those of a method in VASP, whose static constant erred by about 25% against measured oxides. That one was 1.6 to 1.8 times too high for five of nine films with much La or Zr, and only 0.4 to 0.6 of the four highest measured constants, those of Nb₂O₅, SrTa₂O₆, LaLuO₃ and a bismuth borate.", "electronic_dielectric_constant": 2.96, "static_dielectric_constant": 7.53, "mean_born_charges_e": {"Al": 2.77, "B": 2.08, "N": -2.11, "O": -1.82}}, "run_times": ["r²SCAN+rVV10 relaxation, perturbation theory with a field and Allen–Feldman sums in our DFT code (103 atoms): 351 s on 16 vCPUs (AMD EPYC)."]}